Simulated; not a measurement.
{"formula": "K3VO3S", "space_group": "P2_1/m", "property": "electric field gradients and quadrupole couplings", "method": {"name": "r²SCAN", "program": "dft", "known_error": "In our tests on 74 crystals, 83 quadrupole couplings of various elements lay typically 10% from the measured ones, and within 25% four times in five, though small ones can be far off."}, "notes": ["The gradients are for atoms at rest. Vzz is the tensor's principal value of largest size. A coupling is the size of eQVzz/h, for the isotope's tabulated quadrupole moment Q (Stone, IAEA, INDC(NDS)-0833, 2021). A site's number counts its element's sites in the structure's order.", "The remaining notes are on the crystal's structure and ground state.", "In a chromate or an alkali metal's vanadate, the gap in r²SCAN can be too wide, as four were by 15 to 23% in our tests."], "caution": "Some of these results are doubtful; see the notes after them.", "values": {"sites": {"K1": {"Vzz_1e21_V_per_m2": 2.09, "asymmetry": 0.88, "isotope": "39K", "quadrupole_coupling_size_MHz": 3.05, "highest_NQR_line_MHz": 1.71}, "K2": {"Vzz_1e21_V_per_m2": 2.2, "asymmetry": 0.82, "isotope": "39K", "quadrupole_coupling_size_MHz": 3.21, "highest_NQR_line_MHz": 1.77}, "K3": {"Vzz_1e21_V_per_m2": -0.97, "asymmetry": 0.02, "isotope": "39K", "quadrupole_coupling_size_MHz": 1.41, "highest_NQR_line_MHz": 0.707}, "V": {"Vzz_1e21_V_per_m2": 4.67, "asymmetry": 0.21, "Vzz_axis": "at 71° to its shortest bond (to O)", "isotope": "51V", "quadrupole_coupling_size_MHz": 5.88, "highest_NQR_line_MHz": 1.25}, "O1": {"Vzz_1e21_V_per_m2": 2.0, "asymmetry": 0.74, "isotope": "17O", "quadrupole_coupling_size_MHz": 1.24, "highest_NQR_line_MHz": 0.342}, "O2": {"Vzz_1e21_V_per_m2": 1.95, "asymmetry": 0.98, "isotope": "17O", "quadrupole_coupling_size_MHz": 1.21, "highest_NQR_line_MHz": 0.321}, "S": {"Vzz_1e21_V_per_m2": 4.06, "asymmetry": 0.19, "isotope": "33S", "quadrupole_coupling_size_MHz": 6.82, "highest_NQR_line_MHz": 3.43}}}, "structure": {"cell": {"a": 6.595, "b": 5.872, "c": 8.77, "beta": 103.12}, "sites": [["K", "2e", 0.1865, 0.25, 0.0313], ["K", "2e", 0.2551, 0.25, 0.4996], ["K", "2e", 0.7194, 0.25, 0.223], ["V", "2e", 0.8019, 0.25, 0.709], ["O", "2e", 0.6891, 0.25, 0.5157], ["O", "4f", 0.0485, 0.5161, 0.2425], ["S", "2e", 0.5556, 0.25, 0.8475]], "relaxed_in": "r²SCAN", "starting_structure": "a calculated one from the Materials Project"}, "ground_state": {"method": "r²SCAN", "program": "dft", "energy_above_hull_meV_per_atom": 0, "magnetic_order": "none"}, "notes_on_the_results": {"notes": ["By Löwdin's projections, V's d orbitals hold 3.42 electrons, and dxy + dx²−y² − (dxz + dyz)/2 − dz² is 0.00, with z along the axis of Vzz. These counts move charge from anions to cations, so they compare only between sites with like neighbours, and to about 0.03 electron. A positive imbalance makes Vzz more positive, but uneven p orbitals, which aren't counted, often outweigh it.", "Where the asymmetry is near 1, Vzz's sign and axis say little."]}, "run_times": {"this_property": ["r²SCAN single point with electric field gradients (16 atoms, 120 k-points): 7 s on 16 vCPUs (AMD EPYC).", "r²SCAN single point (16 atoms, 120 k-points): 10 s on 16 vCPUs (AMD EPYC).", "Together these used 4.5 vCPU-minutes."]}}